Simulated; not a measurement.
{"formula": "CoNi2", "space_group": "Cm", "property": "relaxed structure and formation energy", "method": {"name": "r²SCAN", "program": "dft", "known_error": "On magnetic metals in our tests, it missed measured formation enthalpies by 0.08 eV per atom and volumes by 2% on average. Its competing phases and elements may have used any of our builds. Put on one zero, their energies agreed within 0.13 meV per atom in nine of ten, but about one magnetic run in fifty ended in another state."}, "notes": ["A learned potential took the relaxation's first steps, and DFT finished it. No distortion of lower symmetry was looked for, except any that an order of spins or orbitals brings, so the crystal may be unstable against one.", "The hull is built from a list of measured and predicted phases of these elements, in the same method. Most of those were relaxed by a learned potential and then loosely by DFT, which in a few left the potential's cell as it was.", "In our tests the cohesive energies of 22 transition metals missed by 0.4 eV per atom on average, and a compound carries its elements' errors in proportion.", "The states at the Fermi level are averaged over about 0.1 eV.", "A label such as Co1 counts that element's sites, in the structure's order.", "The formation energy is relative to ferromagnetic fcc Co (lower in r²SCAN than its usual form) and ferromagnetic fcc Ni.", "r²SCAN puts the magnetic metals Cr, Fe and Co too low in energy beside many of their compounds, so one that has been made can seem unstable, most of all where that element is among its competing phases. In our tests, the formation energies of CoSb, Co₂P, Zr₂Co, HfCo₂, FeGe, FeSi and Cr₃Si lay about 0.1 to 0.2 eV per atom above measured ones, but those of Pt's alloys with Cr or Fe (CrPt₃, FePt, FePt₃ and Fe₃Pt) lay about as far below.", "r²SCAN can give a metal moments that are too large, or that the real one lacks, and can choose the wrong order."], "values": {"formation_energy_eV_per_atom": 0.018, "energy_above_hull_meV_per_atom": 34, "cohesive_energy_eV_per_atom": 4.66, "band_gap_eV": 0.0, "states_at_fermi_level_per_eV_per_atom": 1.07, "unenhanced_sommerfeld_coefficient_mJ_per_K2_per_mol_of_atoms": 2.52, "density_g_per_cm3": 9.23, "volume_Å3_per_atom": 10.57, "magnetic_order": "ferromagnetic", "kind_of_order_is_decided_in_this_method": true, "net_moment_μB_per_formula_unit": 3.33, "dimensions_of_bonding": 3, "is_polar": true, "nearest_neighbours_Å": {"Co–Co": 2.45, "Co–Ni": 2.45, "Ni–Ni": 2.45}, "neighbours": {"Co1": "8 Ni (1 at 2.45, 2 at 2.46 and 5 at 2.47 Å) and 4 Co (2 at 2.45 and 2 at 2.47 Å) [anticuboctahedron]", "Co2": "4 Co (2 at 2.45 and 2 at 2.47 Å) and 8 Ni (6 at 2.46, 1 at 2.47 and 1 at 2.48 Å) [anticuboctahedron]", "Ni1": "4 Co (1 at 2.45, 2 at 2.46 and 1 at 2.48 Å) and 8 Ni (2 at 2.45, 2 at 2.46 and 4 at 2.47 Å) [anticuboctahedron]", "Ni2": "9 Ni (2 at 2.45, 5 at 2.46 and 2 at 2.48 Å) and 3 Co (2 at 2.46 and 1 at 2.47 Å) [anticuboctahedron]", "Ni3": "8 Ni at 2.45 to 2.48 Å and 4 Co (2 at 2.46 and 2 at 2.47 Å) [anticuboctahedron]", "Ni4": "7 Ni (2 at 2.45, 3 at 2.46 and 2 at 2.47 Å) and 5 Co (2 at 2.46 and 3 at 2.47 Å) [anticuboctahedron]"}, "lowest_mixture_of_other_formulas": [{"formula": "CoNi", "space_group": "Pmma", "share_of_atoms": 0.571, "formation_energy_eV_per_atom": -0.024, "structure_is_from": "our own calculations"}, {"formula": "CoNi8", "space_group": "I4/mmm", "share_of_atoms": 0.429, "formation_energy_eV_per_atom": -0.007, "structure_is_from": "Alexandria"}], "energy_above_that_mixture_meV_per_atom": 34}, "structure": {"cell": {"a": 9.146, "b": 2.453, "c": 5.862, "beta": 105.22}, "sites": [["Co", "2a", 0, 0, 0], ["Co", "2a", 0.3328, 0, 0.6669], ["Ni", "2a", 0.0549, 0, 0.6133], ["Ni", "2a", 0.3899, 0, 0.2786], ["Ni", "2a", 0.6663, 0, 0.3344], ["Ni", "2a", 0.7232, 0, 0.9466]], "relaxed_in": "r²SCAN", "before_relaxation": {"source": "a calculated one from the Alexandria database", "space_group": "Cm", "cell": {"a": 9.217, "b": 2.483, "c": 5.921, "beta": 105.31}, "sites": [["Co", "2a", 0, 0, 0], ["Co", "2a", 0.3351, 0, 0.6711], ["Ni", "2a", 0.0558, 0, 0.6145], ["Ni", "2a", 0.3909, 0, 0.2796], ["Ni", "2a", 0.6679, 0, 0.3366], ["Ni", "2a", 0.7236, 0, 0.9475]]}}, "notes_on_the_results": {"notes": ["Another structure of this formula, one from Alexandria in space group Immm, lies 29 meV per atom below the crystal. That structure has a formation energy of −0.011 eV per atom and 10.6 Å³ per atom, and is listed with 3 atoms in its primitive cell. On its own mesh of k-points, that structure's gap is zero in r²SCAN."]}, "run_times": {"relaxation_and_ground_state": ["The learned potential PET-OMat, first guess at the structure, which DFT may not use (6 atoms): 5 s on 4 vCPUs (AMD EPYC).", "r²SCAN single point, 21 runs (6 atoms): from 17 s (768 k-points, light settings) to 74 s (768 k-points, spin-polarised, light settings) on 4 vCPUs (Intel Xeon), summing to 18 min.", "r²SCAN single point, 27 runs (spin-polarised): from 14 s (12 atoms, 432 k-points, light settings) to 69 s (12 atoms, 900 k-points) on 16 vCPUs, summing to 13 min.", "r²SCAN relaxation, 5 runs (spin-polarised): from 19 s (6 atoms, 648 k-points, 5 steps) to 59 s (12 atoms, 405 k-points, 5 steps) on 16 vCPUs (Intel Xeon), summing to 3.1 min.", "r²SCAN single point, 3 runs (6 atoms, 768 k-points, spin-polarised, light settings): 1.8 to 5.0 min each on 16 vCPUs (Intel Xeon), summing to 8.6 min.", "r²SCAN single point (6 atoms, 768 k-points, spin-polarised, light settings): 3.6 min on 4 vCPUs (Intel Xeon).", "r²SCAN single point, with its SCF unconverged (6 atoms, 768 k-points, spin-polarised, light settings): 6.3 min on 4 vCPUs (Intel Xeon).", "r²SCAN single point with band energies, 2 runs (6 atoms, 1,620 k-points, spin-polarised): 33 s (bands at 436 k-points) and 57 s (bands at 437 k-points) on 16 vCPUs (Intel Xeon).", "Together these used 8.8 vCPU-hours."]}}